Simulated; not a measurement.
{"material": "P4/mmm CoPt(101) on Fd-3m LuIr₂(111)", "family": "joints between two conductors", "design": {"substrate": "LuIr2", "film": "CoPt", "fit": 1}, "method": "One abrupt interface between two stoichiometric slabs in vacuum, at 0 K, with the film strained to the substrate. Indices are on the axes of each space group's standard setting. Each crystal was relaxed beforehand in r²SCAN+rVV10 in VASP. The learned potential PET-MAD ranked its faces and endings, and with D3 chose the arrangement, and but for magnetic metals and some other magnets set the film's thinning and inner displacements and each slab's far face, which DFT holds as they are. r²SCAN+rVV10 in our DFT code (PAW, 480 eV, dipole correction) relaxed up to 6 Å on each side of the interface, and the same atoms of each slab alone, for up to three pairs of endings. The values are those of the pair with the highest work of separation less the cost of its two cuts, which is the potential's less what the bare slabs gain in DFT.", "check_against_measurements": {"summary": "The works were compared with published values for 30 pairs. The 6 pairs of solid elements, whose values rest on estimated surface energies, were 0.27 J/m² off (root mean square), but the 24 of a metal on a carbide, nitride or boride, mostly measured as liquid drops and then raised by 28% (the median by which the solid metals' calculated surface energies exceed their liquids' measured surface tensions), were 1.3 J/m² too high on average, and their differences hardly beat predicting none (1.15 against 1.26 J/m²). The work functions of 41 faces, nearly all of elements, were 0.31 eV off, and 0.11 eV too low on average. Works between other compounds, and the distance, are unchecked. About a fifth of the library was added after this comparison: most of its magnets, ordered alloys and semimetals, every crystal of over 24 atoms, and those with Pr, Nd or a noble gas.", "properties": {"work of separation": {"bar": "missed, with an error in a change of 1.18 J/m², against a bar of 0.45 and 1.44 for predicting no change", "least_change_taken_as_resolved": "1.45 J/m²"}, "contact potential": {"bar": "missed, with an error in a change of 0.41 eV, against a bar of 0.30 and 0.82 for predicting no change", "least_change_taken_as_resolved": "0.45 eV"}}}, "known_limit": "Where our DFT code holds a lanthanide's 4f shell in the core, it uses pslibrary's PAW files with an added f projector. That projector was set by agreement with VASP, so a repeat in VASP isn't wholly independent.", "warnings": ["The 4f electrons of Lu are held in the core, as for a trivalent atom, by pslibrary's PAW files with an added f projector that was set by agreement with VASP.", "Nothing tests how far the two crystals would react in time, or whether this interface could be grown. Other faces, endings or oxygen contents can give very different values."], "substrate": {"formula": "LuIr2", "space_group": "Fd-3m", "lattice_lengths_A": [7.431, 7.431, 7.431], "face": "(111)", "cells_in_the_ending": 1, "outer_planes_before_relaxing": "Lu, Ir at 0.5 Å, Lu at 1.1 Å, Ir₃ at 2.7 Å", "on_the_relaxed_bare_face": "each element's outermost atom lies at a depth of 0.0 Å for Lu and 0.4 Å for Ir", "bare_work_function_eV": 4.04}, "film": {"formula": "CoPt", "space_group": "P4/mmm", "lattice_lengths_A": [2.672, 2.672, 3.711], "face": "(101)", "cells_in_the_ending": 1, "outer_planes_before_relaxing": "CoPt, CoPt at 2.2 Å", "on_the_relaxed_bare_face": "each element's outermost atom lies at a depth of 0.0 Å for Pt and 0.1 Å for Co", "note": "The lattice lengths are the unstrained crystal's, and the bare levels the strained film's.", "bare_work_function_eV": 5.17}, "fit": "2 cells of CoPt(101) on 1 of LuIr₂(111), with [1-1-1] along [10-1], in 23.9 Å² and 42 atoms; the film is strained by −0.5% and −1.7% in the plane and +1.2% along its normal", "values": {"work_of_separation_J_per_m2": 4.19, "shortest_distance_across_A": 2.68, "contact_potential_eV": 1.14}, "standard_errors": {}, "definitions": {"work_of_separation_J_per_m2": "The energy to part the interface into two relaxed slabs, with the film still strained.", "shortest_distance_across_A": "The shortest distance between an atom of the substrate and one of the film.", "contact_potential_eV": "The film's work function less the substrate's, on the bare faces that join."}, "search": ["the learned potential PET-MAD, with D3's dispersion, relaxed 48 placings of 3 pairs of endings, and has a work of separation of 4.54 J/m² for this one", "LuIr₂ ends, before relaxing and in one cell of its face, in Lu, Ir at 0.5 Å, Lu at 1.1 Å, Ir₃ at 2.7 Å", "CoPt ends, before relaxing and in one cell of its face, in CoPt, CoPt at 2.2 Å", "CoPt's (101) is (111) on the fcc-like axes that are often used for it", "the potential has no spin, and was given Ni in place of Co", "in the search, ferromagnetic CoPt kept its bulk's structure throughout"], "other_endings": ["in the same DFT with LuIr₂ ending in Ir₃, Lu at 1.6 Å, Ir at 2.1 Å, Lu at 2.7 Å, which ranks 0.24 J/m² behind: contact potential −0.34 eV and work of separation 3.93 J/m², with a bare work function of 5.51 eV for LuIr₂ and Co–Ir nearest across (its joined cell's furthest atom, of Lu, moved 0.29 Å)"], "bonding": "shortest distance across 2.68 Å (Co–Ir, the film's atom first); contacts within 1.17 times their covalent radii and 0.7 Å of both atoms' shortest: Co–Ir 8.4 per nm² at 2.68–2.70 Å, Co–Lu 8.4 per nm² at 2.69–2.70 Å, Pt–Lu 8.4 per nm² at 2.69–2.74 Å, Pt–Ir 4.2 per nm² at 2.73 Å", "structure": {"cell_A": [[5.254, 0.0, 0.0], [-2.627, 4.55, 0.0], [0.0, 0.0, 38.4]], "symbols": "Ir Ir Ir Lu Ir Lu Ir Ir Ir Lu Ir Lu Ir Ir Ir Lu Ir Lu Co Pt Co Pt Co Pt Co Pt Co Pt Co Pt Co Pt Co Pt Co Pt Co Pt Co Pt Co Pt", "substrate_atoms": 18, "positions_from_the_learned_potential_A": [[3.97, 0.74, 7.26], [1.3, 0.74, 7.26], [2.63, 3.05, 7.25], [0.0, 3.03, 8.5], [2.63, 1.52, 9.35], [-2.62, 4.55, 9.8], [1.31, 2.28, 11.44], [-1.3, 2.28, 11.43], [0.01, 4.54, 11.44], [0.0, 0.0, 13.04], [0.01, 3.04, 13.6], [2.62, 1.51, 14.1], [-1.37, 3.79, 15.69], [1.3, 3.79, 15.77], [-0.04, 1.48, 15.69], [2.54, 1.48, 17.29], [0.02, 0.01, 18.01], [-0.11, 2.98, 18.06], [1.14, 2.17, 31.15], [3.77, 2.17, 31.15], [2.49, 2.95, 28.96], [1.18, 0.67, 28.96], [-1.42, 3.72, 26.76], [2.52, 1.45, 26.76], [1.24, 2.22, 24.57], [3.87, 2.22, 24.57], [2.58, 3.0, 22.37], [1.27, 0.73, 22.37], [-0.01, 1.5, 20.18], [2.62, 1.5, 20.18], [-0.17, 4.44, 31.15], [2.46, 4.44, 31.15], [3.8, 0.67, 28.96], [-0.14, 2.95, 28.96], [-0.11, 1.45, 26.76], [1.21, 3.72, 26.76], [-0.07, 4.5, 24.57], [2.55, 4.5, 24.57], [3.9, 0.73, 22.37], [-0.04, 3.0, 22.37], [-1.32, 3.78, 20.18], [1.3, 3.78, 20.18]], "relaxed_positions_A": [[3.97, 0.74, 7.26], [1.3, 0.74, 7.26], [2.63, 3.05, 7.25], [0.0, 3.03, 8.5], [2.63, 1.52, 9.35], [-2.62, 4.55, 9.8], [1.31, 2.28, 11.44], [-1.3, 2.28, 11.43], [0.01, 4.54, 11.44], [0.0, 0.0, 13.04], [0.01, 3.04, 13.62], [2.62, 1.51, 14.02], [-1.37, 3.79, 15.71], [1.29, 3.79, 15.77], [-0.04, 1.48, 15.71], [2.57, 1.5, 17.19], [0.02, 0.02, 18.01], [-0.08, 3.0, 18.12], [1.2, 2.2, 31.16], [3.83, 2.2, 31.16], [2.55, 2.98, 28.96], [1.23, 0.7, 28.96], [-1.36, 3.75, 26.77], [2.58, 1.48, 26.77], [1.23, 2.23, 24.61], [3.86, 2.22, 24.58], [2.57, 2.97, 22.41], [1.29, 0.74, 22.43], [-0.02, 1.41, 20.3], [2.63, 1.5, 19.93], [-0.11, 4.47, 31.16], [2.52, 4.47, 31.16], [3.86, 0.7, 28.96], [-0.08, 2.98, 28.96], [-0.05, 1.48, 26.77], [1.27, 3.75, 26.77], [-0.07, 4.48, 24.61], [2.56, 4.5, 24.59], [3.87, 0.73, 22.4], [-0.06, 2.99, 22.41], [-1.41, 3.81, 20.31], [1.33, 3.79, 20.28]], "largest_force_eV_per_A": 0.046}, "run_times": ["structure search with the learned potential PET-MAD and D3 (42 atoms): 121 s on 16 vCPUs (AMD EPYC).", "r²SCAN+rVV10 relaxation of a slab in our DFT code, 4 runs (18 to 42 atoms): 54 to 7,375 s each on 16 vCPUs (AMD EPYC, Intel Xeon).", "r²SCAN+rVV10 single point of a slab in our DFT code, 4 runs (18 to 42 atoms): 36 to 5,465 s each on 16 vCPUs (AMD EPYC, Intel Xeon).", "r²SCAN+rVV10 relaxation of a slab in our DFT code (24 atoms): 144 s on 16 vCPUs (AMD EPYC).", "r²SCAN+rVV10 single point of a slab in our DFT code (24 atoms): 207 s on 16 vCPUs (AMD EPYC)."]}